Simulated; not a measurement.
{"formula": "Na3Mg2RhO6", "space_group": "C2/m", "property": "altermagnetism and spin splitting", "method": {"name": "r²SCAN", "program": "dft", "known_error": "Its classing of a given order agreed with a second analysis for all 137 antiferromagnets in our tests, so it is as sure as the calculated order and structure."}, "notes": ["These values belong to the calculated collinear order, which may well not be the real one, and another order would have others.", "The remaining notes are on the crystal's structure and ground state.", "r²SCAN can choose the wrong magnetic order, or give one to a crystal that really has none."], "caution": "The crystal's structure or ground state is in some doubt; see the notes after the results.", "values": {"is_altermagnet": false, "largest_spin_moment_within_a_sphere_μB": 0.96}, "structure": {"cell": {"a": 5.24, "b": 9.146, "c": 5.587, "beta": 108.26}, "sites": [["Na", "2a", 0, 0, 0], ["Na", "4g", 0, 0.3303, 0], ["Mg", "4h", 0, 0.1686, 0.5], ["Rh", "2d", 0, 0.5, 0.5], ["O", "4i", 0.254, 0, 0.7], ["O", "8j", 0.2276, 0.3401, 0.7051]], "relaxed_in": "r²SCAN", "starting_structure": "a calculated one from the Alexandria database"}, "ground_state": {"method": "r²SCAN", "program": "dft", "energy_above_hull_meV_per_atom": 0, "magnetic_order": "antiferromagnetic", "kind_of_order_is_decided_in_this_method": false}, "notes_on_the_results": {"notes": ["In the calculated order, spins are parallel out to 5.27 Å, and opposed in all of the Rh–Rh pairs at 5.59 Å and in all at 6.35 Å. The real crystal's pattern can be another.", "It isn't an altermagnet, since a translation takes one spin's atoms to the other's, which makes the two spins' bands the same at every k-point. None of the orders that were searched is one.", "The remaining notes are on the crystal's structure and ground state.", "The magnetic order is undecided, since the lowest states are too close to rank with confidence.", "Without a U, the gap in r²SCAN of a compound with moments on an open d shell can be several times too narrow.", "The ground state leaves out spin–orbit coupling, which is strong on Rh, and can change or remove the moments, and with them the order and any gap."]}}